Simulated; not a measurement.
{"formula": "Li2Si3O7", "space_group": "Pbcm", "property": "electric field gradients and quadrupole couplings", "method": {"name": "r²SCAN", "program": "dft", "known_error": "In our tests on 74 crystals, 83 quadrupole couplings of various elements lay typically 10% from the measured ones, and within 25% four times in five, though small ones can be far off."}, "notes": ["The gradients are for atoms at rest. Vzz is the tensor's principal value of largest size. A coupling is the size of eQVzz/h, for the isotope's tabulated quadrupole moment Q (Stone, IAEA, INDC(NDS)-0833, 2021). A site's number counts its element's sites in the structure's order.", "The remaining notes are on the crystal's structure and ground state.", "The gap in r²SCAN is typically 20 to 30% too narrow, by our tests."], "structure": {"cell": {"a": 5.977, "b": 4.87, "c": 19.673}, "sites": [["Li", "8e", 0.1446, 0.0595, 0.0438], ["Si", "4d", 0.1514, 0.5824, 0.25], ["Si", "8e", 0.3536, 0.5546, 0.1039], ["O", "4d", 0.0758, 0.9011, 0.25], ["O", "8e", 0.1602, 0.0458, 0.5552], ["O", "8e", 0.2995, 0.5154, 0.1839], ["O", "8e", 0.4121, 0.6186, 0.5899]], "relaxed_in": "r²SCAN", "starting_structure": "a measured one from the Crystallography Open Database"}, "values": {"sites": {"Li": {"Vzz_1e21_V_per_m2": 0.09, "asymmetry": 0.72, "Vzz_axis": "at 79° to its shortest bond (to O)", "isotope": "7Li", "quadrupole_coupling_size_MHz": 0.087, "highest_NQR_line_MHz": 0.047}, "Si1": {"Vzz_1e21_V_per_m2": -0.66, "asymmetry": 0.55}, "Si2": {"Vzz_1e21_V_per_m2": -3.62, "asymmetry": 0.22}, "O1": {"Vzz_1e21_V_per_m2": 8.65, "asymmetry": 0.18, "isotope": "17O", "quadrupole_coupling_size_MHz": 5.35, "highest_NQR_line_MHz": 1.6}, "O2": {"Vzz_1e21_V_per_m2": 4.43, "asymmetry": 0.14, "isotope": "17O", "quadrupole_coupling_size_MHz": 2.74, "highest_NQR_line_MHz": 0.82}, "O3": {"Vzz_1e21_V_per_m2": 9.29, "asymmetry": 0.15, "isotope": "17O", "quadrupole_coupling_size_MHz": 5.75, "highest_NQR_line_MHz": 1.72}, "O4": {"Vzz_1e21_V_per_m2": 7.87, "asymmetry": 0.66, "isotope": "17O", "quadrupole_coupling_size_MHz": 4.87, "highest_NQR_line_MHz": 1.36}}}, "ground_state": {"method": "r²SCAN", "program": "dft", "energy_above_hull_meV_per_atom": 1, "magnetic_order": "none"}, "run_times": {"this_property": ["r²SCAN single point with electric field gradients (48 atoms, 64 k-points): 14 s on 16 vCPUs (AMD EPYC)."]}}